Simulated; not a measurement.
{"formula": "LiMnPO4", "space_group": "Pnma", "property": "permittivity and refractive index", "units": {}, "notes": ["The starting structure is a measured one from the Crystallography Open Database, with 28 atoms in the primitive cell.", "The ground states with a U are in r²SCAN+U (U = 1.7 eV on Mn) and PBE+U (U = 3.9 eV on Mn).", "Each ground state has the lowest of a few collinear magnetic orders, which needn't be the real crystal's.", "A method without structure_from relaxed the crystal itself. Its time sums all of its runs on this crystal, with any search of magnetic orders. A method with structure_from starts from that ground state, whose runs its time leaves out, and so does one with relaxed_again_from, which then relaxes the crystal by its own method. Runs on elements and free atoms, which many crystals share, are mostly left out too. Machines differ, so like runs' times can differ severalfold. K-points are counted before symmetry."], "caution": "Some of these results are doubtful; see the notes after them.", "calculated": {"the local density approximation": [{"method": "LDA", "program": "dft", "structure_from": "LDA", "calculation": "the dielectric response", "magnetic_order_of_its_ground_state": "antiferromagnetic", "qualified_as": {"refractive index": "of the electrons alone, at long wavelengths", "birefringence": "of the electrons alone, at long wavelengths; in size"}, "values": {"static permittivity": 9.84, "electronic permittivity": 3.6, "refractive index": 1.9, "birefringence": 0.086}, "details": {"static permittivity": "a mean over directions, with 10.6 along a, 10.1 along b and 8.83 along c of the calculated Pnma cell", "electronic permittivity": "a mean over directions, with 3.52 along a, 3.8 along b and 3.47 along c of the calculated Pnma cell", "refractive index": "a mean over directions, with 1.88 along a, 1.95 along b and 1.86 along c of the calculated Pnma cell"}, "vCPU_hours": 3.9, "longest_run": "LDA DFPT Γ-point phonons, permittivity and Born charges with their ground state (28 atoms, 60 k-points, 240-point k-mesh for the field's response in a reduced basis, spin-polarised): 14 min on 16 vCPUs (AMD EPYC)"}], "GGAs": [{"method": "BLYP", "program": "dft", "structure_from": "BLYP", "calculation": "the dielectric response", "magnetic_order_of_its_ground_state": "antiferromagnetic", "qualified_as": {"refractive index": "of the electrons alone, at long wavelengths", "birefringence": "of the electrons alone, at long wavelengths; in size"}, "caution": "Some of these results are doubtful; see the notes after them.", "values": {"electronic permittivity": 3.22, "refractive index": 1.79, "birefringence": 0.051}, "details": {"electronic permittivity": "a mean over directions, with 3.23 along a, 3.3 along b and 3.12 along c of the calculated Pnma cell", "refractive index": "a mean over directions, with 1.8 along a, 1.82 along b and 1.77 along c of the calculated Pnma cell"}, "vCPU_hours": 3.0, "longest_run": "BLYP DFPT Γ-point phonons, permittivity and Born charges with their ground state (28 atoms, 48 k-points, 192-point k-mesh for the field's response in a reduced basis, spin-polarised): 11 min on 16 vCPUs (AMD EPYC)", "notes_on_the_results": {"notes": ["The static permittivity is too unsure to count as a result. A polar vibration, at 28 cm⁻¹, is too near zero to tell whether the crystal would distort, since for such a vibration a real frequency under 47 cm⁻¹ can't be told from an imaginary one."]}}, {"method": "PBE", "program": "dft", "structure_from": "PBE", "calculation": "the dielectric response", "magnetic_order_of_its_ground_state": "antiferromagnetic", "qualified_as": {"refractive index": "of the electrons alone, at long wavelengths", "birefringence": "of the electrons alone, at long wavelengths; in size"}, "values": {"static permittivity": 11.8, "electronic permittivity": 3.27, "refractive index": 1.81, "birefringence": 0.0473}, "details": {"static permittivity": "a mean over directions, with 12.6 along a, 13.1 along b and 9.87 along c of the calculated Pnma cell", "electronic permittivity": "a mean over directions, with 3.29 along a, 3.35 along b and 3.18 along c of the calculated Pnma cell", "refractive index": "a mean over directions, with 1.81 along a, 1.83 along b and 1.78 along c of the calculated Pnma cell"}, "vCPU_hours": 2.4, "longest_run": "PBE DFPT Γ-point phonons, permittivity and Born charges with their ground state (28 atoms, 48 k-points, 192-point k-mesh for the field's response in a reduced basis, spin-polarised): 9.1 min on 16 vCPUs (AMD EPYC)"}, {"method": "PBEsol", "program": "dft", "structure_from": "PBEsol", "calculation": "the dielectric response", "magnetic_order_of_its_ground_state": "antiferromagnetic", "qualified_as": {"refractive index": "of the electrons alone, at long wavelengths", "birefringence": "of the electrons alone, at long wavelengths; in size"}, "values": {"static permittivity": 10.3, "electronic permittivity": 3.41, "refractive index": 1.85, "birefringence": 0.0574}, "details": {"static permittivity": "a mean over directions, with 11.2 along a, 10.5 along b and 9.17 along c of the calculated Pnma cell", "electronic permittivity": "a mean over directions, with 3.4 along a, 3.52 along b and 3.3 along c of the calculated Pnma cell", "refractive index": "a mean over directions, with 1.84 along a, 1.88 along b and 1.82 along c of the calculated Pnma cell"}, "vCPU_hours": 3.6, "longest_run": "PBEsol DFPT Γ-point phonons, permittivity and Born charges with their ground state (28 atoms, 48 k-points, 192-point k-mesh for the field's response in a reduced basis, spin-polarised): 14 min on 16 vCPUs (Intel Xeon)"}, {"method": "revPBE", "program": "dft", "structure_from": "revPBE", "calculation": "the dielectric response", "magnetic_order_of_its_ground_state": "antiferromagnetic", "qualified_as": {"refractive index": "of the electrons alone, at long wavelengths", "birefringence": "of the electrons alone, at long wavelengths; in size"}, "values": {"static permittivity": 14.6, "electronic permittivity": 3.18, "refractive index": 1.78, "birefringence": 0.0398}, "details": {"static permittivity": "a mean over directions, with 14 along a, 19 along b and 10.6 along c of the calculated Pnma cell", "electronic permittivity": "a mean over directions, with 3.2 along a, 3.23 along b and 3.09 along c of the calculated Pnma cell", "refractive index": "a mean over directions, with 1.79 along a, 1.8 along b and 1.76 along c of the calculated Pnma cell"}, "vCPU_hours": 2.4, "longest_run": "revPBE DFPT Γ-point phonons, permittivity and Born charges with their ground state (28 atoms, 48 k-points, 192-point k-mesh for the field's response in a reduced basis, spin-polarised): 9.0 min on 16 vCPUs (AMD EPYC)"}, {"method": "RPBE", "program": "dft", "structure_from": "RPBE", "calculation": "the dielectric response", "magnetic_order_of_its_ground_state": "antiferromagnetic", "qualified_as": {"refractive index": "of the electrons alone, at long wavelengths", "birefringence": "of the electrons alone, at long wavelengths; in size"}, "caution": "Some of these results are doubtful; see the notes after them.", "values": {"electronic permittivity": 3.16, "refractive index": 1.78, "birefringence": 0.0379}, "details": {"electronic permittivity": "a mean over directions, with 3.19 along a, 3.21 along b and 3.07 along c of the calculated Pnma cell", "refractive index": "a mean over directions, with 1.79 along a, 1.79 along b and 1.75 along c of the calculated Pnma cell"}, "vCPU_hours": 2.3, "longest_run": "RPBE DFPT Γ-point phonons, permittivity and Born charges with their ground state (28 atoms, 48 k-points, 192-point k-mesh for the field's response in a reduced basis, spin-polarised): 8.4 min on 16 vCPUs (AMD EPYC)", "notes_on_the_results": {"notes": ["The static permittivity is too unsure to count as a result. It rests on a polar vibration so soft, at 53 cm⁻¹, that a small error in the forces would change it by more than a fifth."]}}], "GGAs with dispersion forces": [{"method": "PBE+D3", "program": "dft", "structure_from": "PBE+D3", "calculation": "the dielectric response", "magnetic_order_of_its_ground_state": "antiferromagnetic", "qualified_as": {"refractive index": "of the electrons alone, at long wavelengths", "birefringence": "of the electrons alone, at long wavelengths; in size"}, "caution": "Some of these results are doubtful; see the notes after them.", "values": {"static permittivity": 10.3, "electronic permittivity": 3.33, "refractive index": 1.82, "birefringence": 0.0509}, "details": {"static permittivity": "a mean over directions, with 11 along a, 10.7 along b and 9.06 along c of the calculated Pnma cell", "electronic permittivity": "a mean over directions, with 3.33 along a, 3.42 along b and 3.24 along c of the calculated Pnma cell", "refractive index": "a mean over directions, with 1.82 along a, 1.85 along b and 1.8 along c of the calculated Pnma cell"}, "vCPU_hours": 2.5, "longest_run": "PBE+D3 DFPT Γ-point phonons, permittivity and Born charges with their ground state (28 atoms, 48 k-points, 192-point k-mesh for the field's response in a reduced basis, spin-polarised): 9.4 min on 16 vCPUs (AMD EPYC)"}, {"method": "revPBE+D3", "program": "dft", "structure_from": "revPBE+D3", "calculation": "the dielectric response", "magnetic_order_of_its_ground_state": "antiferromagnetic", "qualified_as": {"refractive index": "of the electrons alone, at long wavelengths", "birefringence": "of the electrons alone, at long wavelengths; in size"}, "caution": "Some of these results are doubtful; see the notes after them.", "values": {"static permittivity": 9.77, "electronic permittivity": 3.29, "refractive index": 1.81, "birefringence": 0.047}, "details": {"static permittivity": "a mean over directions, with 10.5 along a, 10 along b and 8.8 along c of the calculated Pnma cell", "electronic permittivity": "a mean over directions, with 3.29 along a, 3.37 along b and 3.2 along c of the calculated Pnma cell", "refractive index": "a mean over directions, with 1.81 along a, 1.84 along b and 1.79 along c of the calculated Pnma cell"}, "vCPU_hours": 2.5, "longest_run": "revPBE+D3 DFPT Γ-point phonons, permittivity and Born charges with their ground state (28 atoms, 48 k-points, 192-point k-mesh for the field's response in a reduced basis, spin-polarised): 9.2 min on 16 vCPUs (AMD EPYC)"}], "meta-GGAs": [{"method": "r²SCAN+D3, with HSE06's ε∞", "program": "dft", "structure_from": "r²SCAN+D3", "calculation": "the dielectric response", "magnetic_order_of_its_ground_state": "antiferromagnetic", "caution": "Some of these results are doubtful; see the notes after them.", "values": {"static permittivity": 8.94}, "details": {"static permittivity": "a mean over directions, with 9.22 along a, 9.51 along b and 8.11 along c of the calculated Pnma cell"}, "vCPU_hours": 18, "longest_run": "r²SCAN+D3 finite-difference Γ-point phonons with their ground state (28 atoms, 36 k-points, spin-polarised): 19 min on 16 vCPUs (AMD EPYC)", "time_is_shared_with": ["HSE06"]}, {"method": "r²SCAN+D4, with HSE06's ε∞", "program": "dft", "structure_from": "r²SCAN+D4", "calculation": "the dielectric response", "magnetic_order_of_its_ground_state": "antiferromagnetic", "values": {"static permittivity": 9.08}, "details": {"static permittivity": "a mean over directions, with 9.25 along a, 9.79 along b and 8.19 along c of the calculated Pnma cell"}, "vCPU_hours": 20, "longest_run": "r²SCAN+D4 finite-difference Γ-point phonons with their ground state (28 atoms, 36 k-points, spin-polarised): 30 min on 16 vCPUs (AMD EPYC)", "time_is_shared_with": ["HSE06"]}, {"method": "r²SCAN+rVV10, with HSE06's ε∞", "program": "dft", "structure_from": "r²SCAN+rVV10", "calculation": "the dielectric response", "magnetic_order_of_its_ground_state": "antiferromagnetic", "values": {"static permittivity": 8.81}, "details": {"static permittivity": "a mean over directions, with 9.03 along a, 9.35 along b and 8.06 along c of the calculated Pnma cell"}, "vCPU_hours": 28, "longest_run": "r²SCAN+rVV10 finite-difference Γ-point phonons with their ground state (28 atoms, 36 k-points, spin-polarised): 58 min on 16 vCPUs (AMD EPYC)", "time_is_shared_with": ["HSE06"]}, {"method": "r²SCAN, with HSE06's ε∞", "program": "dft", "structure_from": "r²SCAN", "calculation": "the dielectric response", "magnetic_order_of_its_ground_state": "antiferromagnetic", "values": {"static permittivity": 9.31}, "details": {"static permittivity": "a mean over directions, with 9.47 along a, 10.1 along b and 8.34 along c of the calculated Pnma cell"}, "vCPU_hours": 17, "longest_run": "r²SCAN finite-difference Γ-point phonons with their ground state (28 atoms, 36 k-points, spin-polarised): 24 min on 16 vCPUs (AMD EPYC)", "time_is_shared_with": ["HSE06"]}], "functionals with a Hubbard U": [{"method": "PBE+U", "program": "dft", "structure_from": "PBE+U", "calculation": "the dielectric response", "magnetic_order_of_its_ground_state": "antiferromagnetic", "qualified_as": {"refractive index": "of the electrons alone, at long wavelengths", "birefringence": "of the electrons alone, at long wavelengths; in size"}, "values": {"static permittivity": 13.4, "electronic permittivity": 2.97, "refractive index": 1.72, "birefringence": 0.0198}, "details": {"static permittivity": "a mean over directions, with 11.1 along a, 19.4 along b and 9.64 along c of the calculated Pnma cell", "electronic permittivity": "a mean over directions, with 3 along a, 2.97 along b and 2.94 along c of the calculated Pnma cell", "refractive index": "a mean over directions, with 1.73 along a, 1.72 along b and 1.71 along c of the calculated Pnma cell"}, "vCPU_hours": 4.5, "longest_run": "PBE+U DFPT Γ-point phonons, permittivity and Born charges with their ground state (28 atoms, 36 k-points, spin-polarised): 17 min on 16 vCPUs (Intel Xeon)"}, {"method": "r²SCAN+U, with HSE06's ε∞", "program": "dft", "structure_from": "r²SCAN+U", "calculation": "the dielectric response", "magnetic_order_of_its_ground_state": "antiferromagnetic", "values": {"static permittivity": 9.29}, "details": {"static permittivity": "a mean over directions, with 9.14 along a, 10.4 along b and 8.28 along c of the calculated Pnma cell"}, "vCPU_hours": 16, "longest_run": "r²SCAN+U finite-difference Γ-point phonons with their ground state (28 atoms, 36 k-points, spin-polarised): 22 min on 16 vCPUs (AMD EPYC)", "time_is_shared_with": ["HSE06"]}], "hybrid functionals": [{"method": "HSE06", "program": "dft", "structure_from": "r²SCAN+U", "calculation": "the dielectric response", "magnetic_order_of_its_ground_state": "antiferromagnetic", "qualified_as": {"electronic permittivity": "on the structure from r²SCAN+U", "refractive index": "on the structure from r²SCAN+U, of the electrons alone, at long wavelengths", "birefringence": "on the structure from r²SCAN+U, of the electrons alone, at long wavelengths; in size"}, "values": {"electronic permittivity": 2.79, "refractive index": 1.67, "birefringence": 0.0142}, "details": {"electronic permittivity": "a mean over directions, with 2.82 along a, 2.79 along b and 2.77 along c of the calculated Pnma cell", "refractive index": "a mean over directions, with 1.68 along a, 1.67 along b and 1.66 along c of the calculated Pnma cell"}, "vCPU_hours": 1.5, "longest_run": "HSE06 DFPT permittivity and Born charges with their ground state (28 atoms, 8 k-points, spin-polarised): 4.8 min on 16 vCPUs (AMD EPYC)", "time_is_shared_with": ["r²SCAN+U, with HSE06's ε∞"]}, {"method": "HSE06", "program": "dft", "structure_from": "HSE06", "calculation": "the dielectric response", "magnetic_order_of_its_ground_state": "antiferromagnetic", "qualified_as": {"refractive index": "of the electrons alone, at long wavelengths", "birefringence": "of the electrons alone, at long wavelengths; in size"}, "caution": "Some of these results are doubtful; see the notes after them.", "values": {"electronic permittivity": 2.78, "refractive index": 1.67, "birefringence": 0.0144}, "details": {"electronic permittivity": "a mean over directions, with 2.81 along a, 2.78 along b and 2.76 along c of the calculated Pnma cell", "refractive index": "a mean over directions, with 1.68 along a, 1.67 along b and 1.66 along c of the calculated Pnma cell"}, "vCPU_hours": 26, "longest_run": "HSE06 DFPT Γ-point phonons with their ground state (28 atoms, 18 k-points, spin-polarised): 42 min on 32 vCPUs (AMD EPYC)", "notes_on_the_results": {"notes": ["The static permittivity is too unsure to count as a result. It rests on a soft polar vibration, at about 96 cm⁻¹, which may need a finer k-mesh than this calculation has."]}}, {"method": "HSE06", "program": "dft", "structure_from": "r²SCAN", "calculation": "the dielectric response", "magnetic_order_of_its_ground_state": "antiferromagnetic", "qualified_as": {"electronic permittivity": "on the structure from r²SCAN", "refractive index": "on the structure from r²SCAN, of the electrons alone, at long wavelengths", "birefringence": "on the structure from r²SCAN, of the electrons alone, at long wavelengths; in size"}, "values": {"electronic permittivity": 2.8, "refractive index": 1.67, "birefringence": 0.0139}, "details": {"electronic permittivity": "a mean over directions, with 2.82 along a, 2.8 along b and 2.78 along c of the calculated Pnma cell", "refractive index": "a mean over directions, with 1.68 along a, 1.67 along b and 1.67 along c of the calculated Pnma cell"}, "vCPU_hours": 1.7, "longest_run": "HSE06 DFPT permittivity and Born charges with their ground state (28 atoms, 8 k-points, spin-polarised): 5.7 min on 16 vCPUs (AMD EPYC)", "time_is_shared_with": ["r²SCAN, with HSE06's ε∞"]}, {"method": "HSE06", "program": "dft", "structure_from": "r²SCAN+rVV10", "calculation": "the dielectric response", "magnetic_order_of_its_ground_state": "antiferromagnetic", "qualified_as": {"electronic permittivity": "on the structure from r²SCAN+rVV10", "refractive index": "on the structure from r²SCAN+rVV10, of the electrons alone, at long wavelengths", "birefringence": "on the structure from r²SCAN+rVV10, of the electrons alone, at long wavelengths; in size"}, "values": {"electronic permittivity": 2.82, "refractive index": 1.68, "birefringence": 0.0146}, "details": {"electronic permittivity": "a mean over directions, with 2.85 along a, 2.82 along b and 2.8 along c of the calculated Pnma cell", "refractive index": "a mean over directions, with 1.69 along a, 1.68 along b and 1.67 along c of the calculated Pnma cell"}, "vCPU_hours": 2.6, "longest_run": "HSE06 DFPT permittivity and Born charges with their ground state (28 atoms, 12 k-points, spin-polarised): 4.5 min on 32 vCPUs (AMD EPYC)", "time_is_shared_with": ["r²SCAN+rVV10, with HSE06's ε∞"]}, {"method": "HSE06", "program": "dft", "structure_from": "r²SCAN+D3", "calculation": "the dielectric response", "magnetic_order_of_its_ground_state": "antiferromagnetic", "qualified_as": {"electronic permittivity": "on the structure from r²SCAN+D3", "refractive index": "on the structure from r²SCAN+D3, of the electrons alone, at long wavelengths", "birefringence": "on the structure from r²SCAN+D3, of the electrons alone, at long wavelengths; in size"}, "values": {"electronic permittivity": 2.81, "refractive index": 1.68, "birefringence": 0.0144}, "details": {"electronic permittivity": "a mean over directions, with 2.84 along a, 2.81 along b and 2.79 along c of the calculated Pnma cell", "refractive index": "a mean over directions, with 1.68 along a, 1.68 along b and 1.67 along c of the calculated Pnma cell"}, "vCPU_hours": 1.6, "longest_run": "HSE06 DFPT permittivity and Born charges with their ground state (28 atoms, 8 k-points, spin-polarised): 4.7 min on 16 vCPUs (AMD EPYC)", "time_is_shared_with": ["r²SCAN+D3, with HSE06's ε∞"]}, {"method": "HSE06", "program": "dft", "structure_from": "r²SCAN+D4", "calculation": "the dielectric response", "magnetic_order_of_its_ground_state": "antiferromagnetic", "qualified_as": {"electronic permittivity": "on the structure from r²SCAN+D4", "refractive index": "on the structure from r²SCAN+D4, of the electrons alone, at long wavelengths", "birefringence": "on the structure from r²SCAN+D4, of the electrons alone, at long wavelengths; in size"}, "values": {"electronic permittivity": 2.82, "refractive index": 1.68, "birefringence": 0.015}, "details": {"electronic permittivity": "a mean over directions, with 2.84 along a, 2.82 along b and 2.79 along c of the calculated Pnma cell", "refractive index": "a mean over directions, with 1.69 along a, 1.68 along b and 1.67 along c of the calculated Pnma cell"}, "vCPU_hours": 2.8, "longest_run": "HSE06 DFPT permittivity and Born charges with their ground state (28 atoms, 12 k-points, spin-polarised): 4.8 min on 32 vCPUs (AMD EPYC)", "time_is_shared_with": ["r²SCAN+D4, with HSE06's ε∞"]}, {"method": "HSE06+D3", "program": "dft", "structure_from": "HSE06+D3", "calculation": "the dielectric response", "magnetic_order_of_its_ground_state": "antiferromagnetic", "qualified_as": {"refractive index": "of the electrons alone, at long wavelengths", "birefringence": "of the electrons alone, at long wavelengths; in size"}, "caution": "Some of these results are doubtful; see the notes after them.", "values": {"static permittivity": 9.35, "electronic permittivity": 2.82, "refractive index": 1.68, "birefringence": 0.017}, "details": {"static permittivity": "a mean over directions, with 9.44 along a, 10.4 along b and 8.21 along c of the calculated Pnma cell", "electronic permittivity": "a mean over directions, with 2.84 along a, 2.82 along b and 2.79 along c of the calculated Pnma cell", "refractive index": "a mean over directions, with 1.69 along a, 1.68 along b and 1.67 along c of the calculated Pnma cell"}, "vCPU_hours": 29, "longest_run": "HSE06+D3 DFPT Γ-point phonons with their ground state (28 atoms, 18 k-points, spin-polarised): 48 min on 32 vCPUs (AMD EPYC)"}, {"method": "HSEsol", "program": "dft", "structure_from": "HSEsol", "calculation": "the dielectric response", "magnetic_order_of_its_ground_state": "antiferromagnetic", "qualified_as": {"refractive index": "of the electrons alone, at long wavelengths", "birefringence": "of the electrons alone, at long wavelengths; in size"}, "values": {"static permittivity": 9.19, "electronic permittivity": 2.84, "refractive index": 1.69, "birefringence": 0.016}, "details": {"static permittivity": "a mean over directions, with 9.28 along a, 10 along b and 8.3 along c of the calculated Pnma cell", "electronic permittivity": "a mean over directions, with 2.87 along a, 2.84 along b and 2.81 along c of the calculated Pnma cell", "refractive index": "a mean over directions, with 1.69 along a, 1.69 along b and 1.68 along c of the calculated Pnma cell"}, "vCPU_hours": 39, "longest_run": "HSEsol DFPT Γ-point phonons with their ground state (28 atoms, 18 k-points, spin-polarised): 67 min on 32 vCPUs (Intel Xeon)"}, {"method": "PBE0", "program": "dft", "structure_from": "PBE0", "calculation": "the dielectric response", "magnetic_order_of_its_ground_state": "antiferromagnetic", "qualified_as": {"refractive index": "of the electrons alone, at long wavelengths", "birefringence": "of the electrons alone, at long wavelengths; in size"}, "caution": "Some of these results are doubtful; see the notes after them.", "values": {"electronic permittivity": 2.78, "refractive index": 1.67, "birefringence": 0.0144}, "details": {"electronic permittivity": "a mean over directions, with 2.8 along a, 2.78 along b and 2.76 along c of the calculated Pnma cell", "refractive index": "a mean over directions, with 1.67 along a, 1.67 along b and 1.66 along c of the calculated Pnma cell"}, "vCPU_hours": 60, "longest_run": "PBE0 DFPT Γ-point phonons with their ground state (28 atoms, 18 k-points, spin-polarised): 1.8 h on 32 vCPUs (Intel Xeon)", "notes_on_the_results": {"notes": ["The static permittivity is too unsure to count as a result. It rests on a soft polar vibration, at about 100 cm⁻¹, which may need a finer k-mesh than this calculation has."]}}]}, "without_a_value": [{"methods": ["the dielectric response, on B3LYP"], "why": "It ran, and gave no value of this that we count. Its report says: This tool's values are printed only as calculated, and are too unsure to count as results. It has a soft vibration that may be polar, which may need a finer k-mesh than is used for a cell of this size."}, {"methods": ["the dielectric response, on r²SCANh"], "why": "It ran, and gave no value of this that we count. Its report says: A magnet's response isn't set up here in r²SCANh."}, {"methods": ["the dielectric response, on r²SCAN0"], "why": "It ran, and gave no value of this that we count. Its report says: A magnet's response isn't set up here in r²SCAN0."}], "notes_on_the_results": {"notes_on_several_methods": [{"methods": ["PBE+D3", "revPBE+D3", "r²SCAN+D3, with HSE06's ε∞", "HSE06, on the structure from r²SCAN+D3", "HSE06+D3"], "note": "D3's coefficients change steeply with this crystal's size, which may have given it a false cell, energy, modulus or magnetic order."}]}}